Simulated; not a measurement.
{"formula": "Nd3InN", "space_group": "Pm-3m", "property": "plasma frequency and Fermi velocity", "method": {"name": "r²SCAN", "program": "Our DFT code and BoltzTraP2 26.3.1", "known_error": "In our tests on 28 metals, its plasma frequencies missed the measured ones by 13% in the median and were mostly too high, most of all in the magnets Fe and FeSn, at 1.7 and 2.6 times the measured."}, "notes": ["BoltzTraP2 interpolated the bands from 84 irreducible k-points. The sums over the Fermi surface are at 300 K, without spin–orbit coupling. The plasma frequency is Drude's, unscreened. All electrons are taken to have one mean free path λ, which isn't calculated. Correlations that make electrons heavier are left out.", "The remaining notes are on the crystal's structure and ground state.", "Nd is calculated as trivalent, with its 4f electrons held in the core, so their moment and levels are left out. Its PAW file is pslibrary's, regenerated with an added f projector that was set by agreement with VASP."], "structure": {"cell": {"a": 5.027}, "sites": [["Nd", "3c", 0, 0.5, 0.5], ["In", "1a", 0, 0, 0], ["N", "1b", 0.5, 0.5, 0.5]], "relaxed_in": "r²SCAN", "starting_structure": "a measured one from the Crystallography Open Database"}, "values": {"plasma_frequency_eV": 3.19, "rms_fermi_velocity_1e5_m_per_s": 5.26, "resistivity_times_mean_free_path_1e-16_ohm_m2": 25.4}, "ground_state": {"method": "r²SCAN", "program": "our DFT code", "energy_above_hull_meV_per_atom": 0, "magnetic_order_without_4f_moments": "none"}, "run_times": {"this_property": ["Our DFT code, r²SCAN single point with band energies, 3 runs (5 atoms, 500 k-points): from 8 s (bands at 35 k-points) to 17 s (bands at 320 k-points) on 4 vCPUs (AMD EPYC), summing to 34 s.", "BoltzTraP2, band interpolation and Boltzmann transport, 2 runs (5 atoms): 4 s (4 bands, 35 irreducible k-points) and 4 s (5 bands, 84 irreducible k-points) on 4 vCPUs (AMD EPYC).", "Together these used 2.8 vCPU-minutes."]}}